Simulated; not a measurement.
{"property": "formation energy and charge levels of a defect in a 2D semiconductor or insulator", "host": "monolayer MoS₂ (2H) under 2% biaxial tension", "formula": "MoS2", "defect": "the atoms of O₂ on a site of S", "symbol": "O₂_S", "series": ["Groups on a site of S, in monolayer MoS₂ under 2% biaxial tension, with what is put in changing", "O₂_S in monolayer MoS₂, with the biaxial strain changing"], "method": "Plane-wave PAW DFT in our DFT code, on a free-standing monolayer that repeats only in its plane, with no symmetry and no vibrations. r²SCAN+rVV10 made 87 rough relaxations in a cell of 48 sites at one k-point, from different sites, remade bonds, random moves and net spins, and from the lowest neutral shapes among 120 relaxations in a learned potential. The search had no starts from the learned potential PET-MAD. In 3,051 other cases its starts gave a neutral form over 0.1 eV (4% of a typical gap) below the other first starts' in 1.0%, and such a form of another defect in 2.4%. That test covered only neutral states. r²SCAN+rVV10 relaxed the lowest few at each charge in the main cell of 108 sites at Γ, and HSE06, which has no dispersion here, relaxed the lowest few of those, and each charge's shape at the next. r²SCAN+rVV10 also tried HSE06's lowest. rev-vdW-DF2 relaxed only r²SCAN+rVV10's lowest, or failing that HSE06's. Each of these three functionals has its own lattice, which is strained and held. Forces were brought under 0.025 eV/Å. The charges from −2 to +2 were tried. The screened hybrid is a single point on HSE06's structure. It is r²SCAN with a share of exact exchange that follows the sheet's calculated screening, from 6% at short range to 100% at long range. Spin–orbit coupling is only in the values that name it, which are single points with any moment along the normal. Each listed charge's lowest state in the main cell was tested by our DFT code's search for lower electronic states. A charged cell is corrected to a lone defect by our own form of the dielectric-slab correction (after Komsa and others, Phys. Rev. X 4, 031044), with r²SCAN+rVV10's static polarisabilities and the far atoms' potentials.", "lab_check_and_known_error": "This kind missed its lab check for levels, sites and ionisation energies, and passed it for the type of doping. The levels were measured by tunnelling in Mo and W dichalcogenides on substrates, while these sheets are free, and are themselves uncertain by 0.1 to 0.35 eV. With spin–orbit shifts added, HSE06's one-electron levels missed 21 measured depths by 0.30 eV on average (14% of the gap, against a mark of 10%), mostly by being shallower, and ordered 87% of clearly different pairs rightly. Its charge transition levels missed 12 by 0.29 eV (15%), the screened hybrid's by 0.27 (14%), and both ordered only 55% rightly. HSE06 had the measured type of doping in 24 of 26 cases, and the site, shape or spin in 10 of 14, some of them measured on thicker crystals, and two hosts' ionisation energies missed by 3% on average. Before doubtful measurements were set aside those were 25 of 29, 10 of 15 and, for three hosts, 6%. No formation energy was checked against a measurement. In r²SCAN+rVV10, and mostly in Mo and W dichalcogenides, a cell about twice as large moved formation energies and levels by 0.02 eV on average (under 1% of the mean energy or gap), though a shallow carrier's can move by 0.2. In that functional VASP repeated 49 formation energies to 0.02 eV on average (0.7% of their mean size), and 99 levels to under 0.01 eV (0.3% of the gap). In 59 cases from across this kind, a search with three times the starts found an HSE06 state that was over 0.1 eV lower (4% of a typical gap) at 10 of 195 charges, by up to 0.85 eV, though at none in a Mo or W dichalcogenide.", "definitions": "A defect counts as named while its guests stay near their sites and no other atom leaves its own by most of a bond. Other defects of the same atoms, such as swaps, weren't searched in full. Charge transition levels are thermodynamic, between the lowest shapes and spins found at each charge, and include the weakly screened energy of charging a sheet in vacuum. Of the band gaps, only the screened hybrid's and G₀W₀'s have that energy too, so a level just beyond another method's edge (a negative depth) can be inside a free sheet's gap. The screened hybrid's depths can be a few tenths of an eV too large, as its gap is mostly wider than G₀W₀'s and lacks spin–orbit coupling. A substrate or a dielectric would narrow the gap, and make donors and acceptors shallower. A carrier spreads over the cell if its mean weight on the outer half of the atoms is over 60% of that on all. A charge that is only such a carrier isn't counted, and a method that doesn't hold a charge has no value for its levels. A defect that is positive at mid-gap acts as a donor, and one that is negative as an acceptor, while a neutral one may still be a deep trap. There two charges are given where a level lies within 0.1 eV, and a neutral defect's spread carrier counts as given up. The screening length is 2π times the in-plane polarisability. One-electron levels are Kohn–Sham eigenvalues above that method's valence band, aligned by the far atoms with no charge correction. They're among the ten bands on either side of the last filled one, less those that spread over the cell. Without spin or spin–orbit coupling each holds two electrons. HSE06's solid reservoirs have r²SCAN+rVV10's cells, which are scaled to its own minimum unless they hold layers, chains or molecules. In a limit that is rich in one of the host's elements, the monolayer sets the other's, and no further compound is considered. A method in which the monolayer is unstable against its elements has no such limits. Heights count from the bent sheet, and nearest atoms are in Å from the defect's middle, with z along the normal. Moments are Hirshfeld's. A small v is a vacancy.", "notes": ["In r²SCAN+rVV10 the level to the charge +2 lies well inside the valence band, and isn't listed.", "At the charge +1, r²SCAN+rVV10 didn't hold a further hole at the defect.", "At the charge -1, r²SCAN+rVV10 didn't hold a further electron at the defect.", "At the charge -2, r²SCAN+rVV10 didn't hold a further electron at the defect."], "host_values": {"lattice_constants_Å": {"HSE06": [3.213], "r²SCAN+rVV10": [3.236], "rev-vdW-DF2": [3.233]}, "bonds_in_HSE06_Å": {"Mo–S": [2.4]}, "band_gap_eV": {"HSE06": 1.75, "screened hybrid": 2.24, "r²SCAN+rVV10": 1.29, "rev-vdW-DF2": 1.31, "r²SCAN+rVV10 with spin–orbit coupling": 1.29}, "valence_band_from_the_vacuum_eV": {"HSE06": -6.28, "screened hybrid": -6.51, "r²SCAN+rVV10": -6.02, "rev-vdW-DF2": -6.06, "r²SCAN+rVV10 with spin–orbit coupling": -6.01}, "static_screening_length_in_r²SCAN+rVV10_Å": 43.9, "formation_energy_eV_per_formula_unit": {"HSE06": -2.88, "r²SCAN+rVV10": -2.74, "rev-vdW-DF2": -2.64}}, "formation_energy_when_neutral_eV": {"from O₂ gas and α-S": {"HSE06": -1.11, "r²SCAN+rVV10": -1.66, "rev-vdW-DF2": -1.72}, "on the two limits": "They are lower bounds, since a guest's own compounds with the host's elements may form first, which can raise them by several eV.", "Mo-rich, with O from O₂ gas": {"HSE06": -2.55, "r²SCAN+rVV10": -3.03, "rev-vdW-DF2": -3.04}, "S-rich, with O from O₂ gas": {"HSE06": -1.11, "r²SCAN+rVV10": -1.66, "rev-vdW-DF2": -1.72}}, "charge_with_the_Fermi_level_at_mid_gap": {"HSE06": "0", "screened hybrid": "0", "r²SCAN+rVV10": "0", "rev-vdW-DF2": "0"}, "charges_stable_within_the_gap": {"HSE06": [0], "screened hybrid": [0]}, "charge_transition_levels": [], "agreement_of_the_methods": "HSE06, r²SCAN+rVV10 and rev-vdW-DF2 agree on the sign of the formation energy from the elements, and span 0.61 eV, or 35% of the largest. HSE06, screened hybrid, r²SCAN+rVV10 and rev-vdW-DF2 agree on its charge at mid-gap.", "states": [{"charge": 0, "method": "HSE06", "net_spin_μB": 0, "structure": "One O lies 0.51 Å inwards from a site of S, with 3 Mo at 2.06 Å. One O lies 1.36 Å beyond the sheet's outer plane of atoms, in line with a site of S along the normal, with 1 S at 1.46 Å.", "Bader_charges_e": ["O -1.08", "O -1.25"], "one_electron_levels_in_the_gap_eV": {"HSE06": [], "r²SCAN+rVV10 with spin–orbit coupling": []}, "nearest_atoms": ["O 1.58 0.00 0.95", "O -1.58 0.00 2.83", "S -1.59 0.00 1.37", "Mo 3.11 0.87 -0.10", "Mo 0.06 0.90 -0.11", "Mo 1.57 -1.78 -0.10", "S 1.59 -0.02 -1.74", "S 0.00 2.70 1.48", "S -0.01 -2.72 1.48", "S 3.13 -2.73 1.48", "S 3.14 2.71 1.48", "S 4.71 0.00 1.48", "Mo -1.63 -1.89 -0.07", "Mo -3.27 0.94 -0.05", "S -3.24 2.76 1.51", "S -3.23 -2.78 1.50", "S -4.85 0.00 1.51"]}], "lowest_neutral_shapes_of_the_search": [{"method": "r²SCAN+rVV10, roughly, in the small cell", "above_the_lowest_eV": 0.0, "net_spin_μB": 0, "structure": "One O lies 0.50 Å inwards from a site of S, with 3 Mo at 2.07 Å. One O lies 1.38 Å beyond the sheet's outer plane of atoms, in line with a site of S along the normal, with 1 S at 1.47 Å."}, {"method": "r²SCAN+rVV10, roughly, in the small cell", "above_the_lowest_eV": 0.74, "net_spin_μB": 0, "structure": "One O lies 0.51 Å inwards and 0.14 Å sideways from a site of S, with 3 Mo at 2.04 (×2) and 2.08 Å. One O lies 0.35 Å beyond the sheet's outer plane of atoms, with 1 S at 1.57 Å and 1 Mo at 2.08 Å. Of the host's atoms, these have drawn apart: Mo–S from 2.42 to 3.06 Å."}, {"method": "r²SCAN+rVV10, roughly, in the small cell", "above_the_lowest_eV": 1.03, "net_spin_μB": 0, "structure": "One O lies 0.39 Å beyond the sheet's outer plane of atoms, with 1 S at 1.57 Å and 1 Mo at 2.11 Å. One O lies 0.52 Å inwards from a site of S, with 3 Mo at 2.08 Å. Of the host's atoms, these have drawn apart: Mo–S from 2.42 to 3.07 Å."}, {"method": "r²SCAN+rVV10, roughly, in the small cell", "above_the_lowest_eV": 2.28, "net_spin_μB": 0, "structure": "One O lies 0.22 Å inwards and 0.61 Å sideways from a site of S, with 1 O at 1.42 Å and 2 Mo at 2.11 Å. From it, that site's other neighbours are 1 Mo at 2.87 Å. One O lies 0.15 Å outwards and 0.77 Å sideways from a site of S, with 1 O at 1.42 Å and 1 Mo at 2.03 Å."}], "run_times": ["r²SCAN+rVV10 single point in our DFT code (48 atoms): 21 s on 4 vCPUs (Intel Xeon).", "r²SCAN+rVV10 rough relaxations of the search, up to eight in turn, in our DFT code, 16 runs (49 atoms): 117 to 1,139 s each on 4 vCPUs (AMD EPYC 9755).", "relaxations with a learned potential, and not DFT (49 atoms): 3 s on one shared H100.", "r²SCAN+rVV10 single point in our DFT code, 3 runs (108 to 109 atoms): 31 to 81 s each on 16 vCPUs (AMD EPYC, AMD EPYC 9755, Intel Xeon).", "r²SCAN+rVV10 relaxation in our DFT code, 13 runs (109 atoms): 96 to 412 s each on 16 vCPUs (AMD EPYC 9755, Intel Xeon 6975P-C).", "HSE06 single point in our DFT code (108 atoms): 224 s on 16 vCPUs (Intel Xeon).", "HSE06 relaxation in our DFT code (109 atoms): 14 s on one H100.", "HSE06 search for a lower electronic state in our DFT code (109 atoms): 67 s on one H100.", "r²SCAN+rVV10 search for a lower electronic state in our DFT code (109 atoms): 580 s on 16 vCPUs (AMD EPYC 9755).", "screened hybrid single point in our DFT code (108 atoms): 23 s on one H100.", "screened hybrid single point with a search for a lower electronic state in our DFT code (109 atoms): 48 s on one H100.", "rev-vdW-DF2 single point in our DFT code (108 atoms): 35 s on 16 vCPUs (AMD EPYC).", "rev-vdW-DF2 relaxation with a search for a lower electronic state in our DFT code (109 atoms): 114 s on 16 vCPUs (Intel Xeon 6975P-C).", "r²SCAN+rVV10 spin–orbit single point in our DFT code (108 atoms): 21 s on one H100.", "r²SCAN+rVV10 spin–orbit single point with a search for a lower electronic state in our DFT code (109 atoms): 17 s on one H100."]}